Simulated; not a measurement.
{"material": "amorphous Zr₅₈La₄₂ oxide", "family": "optical oxide films and glasses", "design": {"base": "Zr", "second": "La", "second_percent": 42, "third": null, "third_percent": 0, "fourth": null, "fourth_percent": 0}, "nominal_atomic_percent": {"La": 15.05, "O": 64.16, "Zr": 20.79}, "method": "One cell of this glass, which learned potentials quenched from the melt and DFT then relaxed. One cell's values scatter about the glass's. Springs kept the hot anions from pairing. So fast a quench leaves more disorder than a real glass has, and the composition may really crystallise or unmix. VASP then calculated the cells in r²SCAN+rVV10 at one k-point, without spin. A learned potential proposes how the ions follow a strain or a field, and directions in which it slides are pinned. That can leave one cell's modulus a fifth too high. The moduli are Voigt's averages, an upper bound. Neighbours are counted within 1.32 times the cation's usual distance to its three nearest anions, and their means are over the cations. The mean bond length averages each kind of bond's median. The formation energy is from the elements' crystals and molecules, with no correction. The electrons' responses are plain r²SCAN's. The spectrum is of independent electrons on a finer mesh, with the empty bands raised by HSE06's shift. Tauc's line is fitted where α is 30,000 to 200,000 per cm, and no gap is given where it ends well below the cells' lowest transitions. The index is at 633 nm, from ε∞ in a finite field, with that spectrum's dispersion.", "check_against_measurements": {"summary": "Against measurements on dense films and bulk glasses of oxides and oxynitrides, this method's mean error, and its root-mean-square error in a change, were: density 1% low and 5% (45 cases); Young's modulus 18% low and 21% (29 cases); index 1% high and 3% (34 cases); dielectric constant κ 3% low and 37% (76 cases); Tauc gap 13% low and 23% (31 cases, and 1 with no value). Over amorphous materials of all sorts, they were 1% high and 2% for 50 bond lengths, and 1% high and 13% for 53 coordination numbers. No formation energy or thermal conductivity was compared.", "properties": {"density": {"bar": "met", "least_change_taken_as_resolved": "12%"}, "Young's modulus": {"bar": "missed, with an error in a change of 21% (23% among films), against a bar of 11% and 64% for predicting no change", "least_change_taken_as_resolved": "26%"}, "refractive index": {"bar": "missed, with an error in a change of 4.1% among films, against a bar of 3.5% and 19% for predicting no change", "least_change_taken_as_resolved": "7%"}, "dielectric constant κ": {"bar": "missed, with an error in a change of 37% (45% among films), against a bar of 15% and 90% for predicting no change", "least_change_taken_as_resolved": "57%"}, "Tauc gap": {"bar": "missed, with an error in a change of 23%, against a bar of 9% and 39% for predicting no change", "least_change_taken_as_resolved": "26%"}, "mean bond length": {"bar": "missed, with an error in a change of 2.7% among films, against a bar of 2% and 22% for predicting no change", "least_change_taken_as_resolved": "4%"}, "mean coordination number": {"bar": "missed, with an error in a change of 13% (15% among films), against a bar of 10% and 69% for predicting no change", "least_change_taken_as_resolved": "17%"}}}, "known_limit": "In the comparison with measurements, five of nine films with much La or Zr had a calculated κ of 1.6 to 1.8 times the measured one, though two of LaLuO₃ had a third too little. So a rise in κ that comes from adding either may not be real.", "atoms_in_the_cell": {"La": 16, "O": 66, "Zr": 21}, "density_g_per_cm3": 5.914, "youngs_modulus_gpa": 113.924, "mean_coordination": 6.784, "mean_bond_length_angstrom": 2.304, "formation_energy_ev_per_atom": -3.732, "bulk_modulus_gpa": 111.019, "shear_modulus_gpa": 42.862, "failures": [], "structure_from_the_learned_potential": {"cubic_cell_side_angstrom": 11.372, "positions_angstrom": {"La": [[1.544, 1.607, 10.417], [1.207, 0.364, 4.641], [1.839, 3.082, 7.347], [4.506, 11.048, 10.667], [4.434, 7.842, 7.437], [7.077, 9.321, 1.037], [7.442, 2.892, 4.109], [1.916, 8.797, 0.729], [4.316, 0.42, 6.924], [7.615, 1.735, 0.351], [9.013, 5.454, 1.756], [1.461, 9.817, 8.433], [7.257, 9.479, 8.666], [8.653, 5.732, 6.475], [10.125, 0.834, 7.504], [6.756, 7.702, 4.124]], "O": [[3.422, 7.58, 9.697], [6.714, 3.422, 1.71], [0.543, 8.052, 10.119], [6.14, 9.348, 6.343], [5.043, 9.38, 3.523], [2.094, 10.652, 10.697], [10.963, 1.019, 0.18], [6.814, 0.721, 7.414], [2.609, 4.425, 9.338], [8.727, 0.867, 4.958], [1.217, 2.604, 3.437], [10.748, 4.197, 2.652], [1.733, 8.278, 3.004], [8.678, 7.752, 5.435], [5.551, 6.905, 1.877], [11.347, 2.668, 8.902], [0.079, 2.118, 5.913], [3.415, 4.665, 2.3], [1.484, 5.095, 3.977], [2.966, 1.889, 5.507], [5.896, 0.125, 1.437], [7.225, 5.426, 3.353], [2.005, 6.99, 7.634], [0.342, 4.85, 6.365], [7.006, 3.631, 6.401], [10.945, 10.873, 9.301], [5.765, 0.719, 4.792], [8.921, 7.757, 2.441], [5.365, 5.46, 8.437], [0.103, 7.496, 4.998], [8.923, 1.894, 2.437], [11.146, 0.607, 2.837], [2.946, 10.039, 5.906], [11.339, 6.547, 1.719], [4.386, 9.073, 0.602], [10.438, 9.819, 4.138], [9.302, 4.091, 4.925], [3.947, 2.043, 10.643], [2.868, 10.837, 3.145], [8.79, 10.221, 6.917], [6.126, 6.339, 6.055], [9.076, 8.946, 10.493], [11.151, 5.512, 9.581], [8.414, 4.444, 8.504], [7.635, 10.087, 3.689], [1.051, 3.436, 0.685], [8.773, 10.935, 1.13], [5.158, 4.057, 4.313], [0.157, 10.489, 6.597], [10.483, 7.829, 7.755], [6.562, 3.36, 9.992], [6.291, 7.603, 10.412], [4.627, 9.985, 8.564], [3.15, 4.623, 6.042], [5.225, 5.153, 11.251], [4.054, 2.009, 2.812], [2.408, 6.326, 0.324], [3.439, 7.309, 5.294], [6.835, 10.746, 10.468], [9.529, 3.356, 0.279], [8.04, 7.083, 8.513], [8.734, 1.945, 9.223], [8.764, 5.898, 10.796], [11.158, 9.448, 1.347], [2.305, 0.824, 8.223], [4.865, 2.892, 7.897]], "Zr": [[4.778, 0.188, 3.063], [5.482, 4.882, 2.25], [3.155, 3.318, 3.981], [1.762, 6.31, 9.591], [10.891, 8.133, 2.971], [10.219, 8.923, 6.076], [1.647, 6.315, 5.685], [7.084, 2.599, 8.164], [3.222, 9.012, 4.17], [9.918, 3.776, 9.761], [5.184, 4.622, 6.377], [4.495, 3.741, 9.831], [11.242, 3.774, 4.681], [7.028, 5.754, 9.695], [1.41, 5.078, 1.812], [10.953, 2.328, 1.765], [7.251, 10.858, 5.565], [9.978, 7.308, 9.624], [4.569, 7.136, 0.002], [10.341, 10.468, 11.212], [9.279, 11.306, 3.174]]}}, "structure_relaxed_by_dft": {"cubic_cell_side_angstrom": 11.34, "positions_angstrom": {"La": [[1.512, 1.596, 10.377], [1.196, 0.333, 4.644], [1.841, 3.068, 7.321], [4.481, 11.009, 10.661], [4.421, 7.832, 7.414], [7.081, 9.268, 1.049], [7.405, 2.888, 4.096], [1.877, 8.742, 0.738], [4.325, 0.421, 6.906], [7.598, 1.702, 0.33], [8.958, 5.404, 1.767], [1.534, 9.789, 8.408], [7.237, 9.477, 8.657], [8.715, 5.73, 6.473], [10.116, 0.82, 7.498], [6.713, 7.65, 4.13]], "O": [[3.382, 7.597, 9.668], [6.725, 3.428, 1.691], [0.519, 8.032, 10.081], [6.116, 9.344, 6.353], [5.052, 9.365, 3.522], [2.06, 10.626, 10.715], [10.883, 1.028, 0.165], [6.816, 0.713, 7.404], [2.586, 4.397, 9.291], [8.732, 0.86, 4.97], [1.236, 2.608, 3.389], [10.751, 4.205, 2.623], [1.711, 8.269, 3.024], [8.66, 7.73, 5.394], [5.56, 6.887, 1.855], [11.315, 2.662, 8.852], [0.076, 2.108, 5.884], [3.395, 4.651, 2.275], [1.484, 5.088, 3.962], [2.963, 1.87, 5.481], [5.905, 0.124, 1.44], [7.189, 5.405, 3.362], [1.998, 6.985, 7.602], [0.313, 4.843, 6.346], [7.006, 3.628, 6.376], [10.945, 10.849, 9.268], [5.784, 0.74, 4.792], [8.851, 7.735, 2.406], [5.332, 5.43, 8.416], [0.07, 7.443, 4.977], [8.905, 1.888, 2.447], [11.136, 0.596, 2.811], [2.95, 9.98, 5.92], [11.31, 6.55, 1.693], [4.335, 9.043, 0.636], [10.417, 9.793, 4.14], [9.278, 4.119, 4.852], [3.91, 2.02, 10.601], [2.88, 10.831, 3.152], [8.777, 10.17, 6.92], [6.101, 6.346, 6.067], [9.035, 8.937, 10.462], [11.106, 5.495, 9.553], [8.391, 4.427, 8.489], [7.618, 10.069, 3.679], [1.039, 3.422, 0.643], [8.755, 10.897, 1.128], [5.146, 4.071, 4.301], [0.179, 10.43, 6.577], [10.427, 7.708, 7.699], [6.536, 3.336, 9.973], [6.243, 7.61, 10.358], [4.545, 9.981, 8.55], [3.138, 4.607, 6.008], [5.213, 5.143, 11.212], [4.134, 2.044, 2.821], [2.389, 6.3, 0.294], [3.45, 7.274, 5.253], [6.814, 10.79, 10.423], [9.5, 3.36, 0.297], [8.006, 7.065, 8.499], [8.72, 1.936, 9.203], [8.721, 5.89, 10.785], [11.098, 9.421, 1.373], [2.299, 0.82, 8.192], [4.855, 2.872, 7.868]], "Zr": [[4.792, 0.196, 3.07], [5.463, 4.865, 2.225], [3.152, 3.314, 3.973], [1.739, 6.286, 9.553], [10.821, 8.094, 2.966], [10.206, 8.879, 6.074], [1.648, 6.298, 5.661], [7.07, 2.594, 8.143], [3.222, 8.989, 4.159], [9.896, 3.76, 9.745], [5.181, 4.617, 6.356], [4.47, 3.726, 9.811], [11.208, 3.764, 4.668], [6.99, 5.74, 9.673], [1.397, 5.052, 1.797], [10.926, 2.327, 1.757], [7.254, 10.826, 5.559], [9.927, 7.277, 9.606], [4.534, 7.128, 11.333], [10.326, 10.43, 11.174], [9.266, 11.278, 3.169]]}}, "run_times": ["melt and quench on the learned potential PET-MAD-S 1.6, 6 runs (98 to 103 atoms): 8,258 to 15,128 s each on 4 vCPUs (AMD EPYC).", "r²SCAN+rVV10 relaxation in VASP, 6 runs (98 to 103 atoms): 631 to 994 s each on 16 vCPUs (AMD EPYC, Intel Xeon).", "r²SCAN response to a field in VASP, 4 runs (98 to 103 atoms): 1,781 to 3,157 s each on 16 vCPUs (AMD EPYC, Intel Xeon).", "r²SCAN+rVV10 force constants in VASP, 4 runs (98 to 103 atoms): 882 to 1,643 s each on 16 vCPUs (AMD EPYC, Intel Xeon).", "r²SCAN+rVV10 elastic constants in VASP, 6 runs (98 to 103 atoms): 1,070 to 3,351 s each on 16 vCPUs (AMD EPYC, Intel Xeon).", "HSE06 levels in VASP, 4 runs (98 to 103 atoms): 393 to 617 s each on 16 vCPUs (AMD EPYC, Intel Xeon).", "r²SCAN optical spectrum in VASP, 4 runs (98 to 103 atoms): 985 to 1,576 s each on 16 vCPUs (AMD EPYC, Intel Xeon).", "r²SCAN response to a field in VASP (again, by damped steps, as the Born charges had missed their sum rule) (98 atoms): 6,436 s on 16 vCPUs (AMD EPYC)."]}